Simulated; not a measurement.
{"formula": "Cs2NpI5Br", "space_group": "I4mm", "property": "electric field gradients and quadrupole couplings", "method": {"name": "r²SCAN+U (U = 1 eV on Np)", "program": "dft", "known_error": "In our tests on 74 crystals, none a known magnet or with a U, 83 quadrupole couplings lay typically 10% from the measured ones, but small ones can be far off, and in four salts with nearly degenerate d orbitals Fe's Mössbauer splittings were mostly 1.6 to 3 times too large."}, "notes": ["The gradients are for atoms at rest. Vzz is the tensor's principal value of largest size. A coupling is the size of eQVzz/h, for the isotope's tabulated quadrupole moment Q (Stone, IAEA, INDC(NDS)-0833, 2021). A site's number counts its element's sites in the structure's order.", "Spin–orbit coupling is left out, which can move the gradients at and beside Np and I. In our tests it moved some heavy elements' by next to nothing, and Bi's in Bi₂Se₃ by over half.", "The gradients are those of the magnetic state, whose order, uneven filling of the orbitals or slight distortion can give a site a gradient or an asymmetry that the structure's symmetry forbids. Where it makes a site's atoms differ, the largest is given. An NQR line leaves out the hyperfine field of that order, which would split it.", "The remaining notes are on the crystal's structure and ground state.", "The ground state's moments on neptunium are the spins alone, without the orbital moments that spin–orbit coupling brings. The real moments on neptunium, and their order, may be quite different, or they may vanish.", "With spin–orbit coupling a gap in r²SCAN+U is usually too narrow, so it needn't be nearer the real one than the gap without.", "r²SCAN+U can choose the wrong magnetic order, or give one to a crystal that really has none."], "caution": "The crystal's structure or ground state is in some doubt; see the notes after the results.", "structure": {"cell": {"a": 8.498, "c": 11.74}, "sites": [["Cs", "4b", 0, 0.5, 0], ["Np", "2a", 0, 0, 0.2466], ["I", "2a", 0, 0, 0.5019], ["I", "8c", 0.2503, 0.2503, 0.2507], ["Br", "2a", 0, 0, 0.0124]], "relaxed_in": "r²SCAN+U (U = 1 eV on Np)", "starting_structure": "a calculated one from the Alexandria database"}, "values": {"sites": {"Cs": {"Vzz_1e21_V_per_m2": 0.76, "asymmetry": 0.01, "isotope": "133Cs", "quadrupole_coupling_size_MHz": 0.063, "highest_NQR_line_MHz": 0.013}, "Np": {"Vzz_1e21_V_per_m2": null}, "I1": {"Vzz_1e21_V_per_m2": 13.0, "asymmetry": 0.0, "isotope": "127I", "quadrupole_coupling_size_MHz": 216, "highest_NQR_line_MHz": 64.7}, "I2": {"Vzz_1e21_V_per_m2": 13.2, "asymmetry": 0.09, "isotope": "127I", "quadrupole_coupling_size_MHz": 220, "highest_NQR_line_MHz": 66.0}, "Br": {"Vzz_1e21_V_per_m2": 7.61, "asymmetry": 0.0, "Vzz_axis": "along c (towards a neighbouring Np)", "isotope": "79Br", "quadrupole_coupling_size_MHz": 56.8, "highest_NQR_line_MHz": 28.4}}}, "ground_state": {"method": "r²SCAN+U", "program": "dft", "energy_above_hull_meV_per_atom": 3, "magnetic_order": "antiferromagnetic"}, "notes_on_the_results": {"notes": ["In 10²¹ V/m², Vzz comes out as −7.97 (asymmetry 0.01) at Np. That isn't given as a value, since the f shell may be partly filled, and this calculation can't be relied on for which of its orbitals are filled.", "By Löwdin's projections, Br's p orbital along the axis of Vzz holds 1.70 electrons, and the two across it 1.82 each on average. These counts move charge from anions to cations, so they compare only between sites with like neighbours, and to about 0.03 electron. In our tests an imbalance of under 0.2 electron followed the gradient poorly.", "The remaining notes are on the crystal's structure and ground state.", "The spins lie 8.4 Å or more apart and hardly couple, so they would be paramagnetic at all but the lowest temperatures.", "The electrons with a U may settle in several states, and this is the lowest that a search found in this cell."]}, "run_times": {"this_property": ["r²SCAN+U single point with electric field gradients (18 atoms, 64 k-points, spin-polarised): 50 s on 16 vCPUs (AMD EPYC).", "r²SCAN+U single point (18 atoms, 64 k-points, spin-polarised): 93 s on 16 vCPUs (Intel Xeon).", "Together these used 38 vCPU-minutes."]}}